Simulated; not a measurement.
{"formula": "RaPtPoO6", "space_group": "P312", "property": "band gap", "method": {"name": "HSE06, without phonons or spin–orbit coupling, but for the values that name the coupling", "program": "dft", "known_error": "We have no test on such crystals, and in our tests on nine compounds of Pd, Pt or Ir without moments, none an oxide, fluoride or chloride, HSE06 missed the measured gap by 0.3 eV on average, either way."}, "notes": ["The change that spin–orbit coupling makes to the gap is from HSE06 made self-consistent with it.", "The remaining notes are on the crystal's structure and ground state.", "Nearly all the compounds of Po and Ra from which the hull is built are copies of like elements' compounds, so a missing competing phase is likelier than usual."], "values": {"band_gap_eV": 2.28, "gap_type": "indirect", "valence_top_at": "M", "conduction_bottom_at": "Γ", "least_direct_gap_eV": 2.67, "least_direct_gap_at": "Γ", "band_gap_with_spin_orbit_eV": 2.11, "least_direct_gap_with_spin_orbit_eV": 2.44}, "structure": {"cell": {"a": 5.417, "c": 6.004}, "sites": [["Ra", "1a", 0, 0, 0], ["Pt", "1d", "1/3", "2/3", 0.5], ["Po", "1f", "2/3", "1/3", 0.5], ["O", "6l", 0.0129, 0.3781, 0.6868]], "relaxed_in": "r²SCAN", "starting_structure": "a guess, made by putting other elements into another crystal's structure, with its cell estimated from like compounds, by learned potentials and a fit to DFT's volumes"}, "ground_state": {"method": "r²SCAN", "program": "dft", "energy_above_hull_meV_per_atom": 0, "band_gap_eV": 1.28, "band_gap_with_spin_orbit_eV": 1.18, "magnetic_order": "none"}, "run_times": {"this_property": ["HSE06 single point with band energies (9 atoms, 5×5×5 k-mesh, bands at 4 k-points): 80 s on 16 vCPUs (Intel Xeon).", "HSE06 single point with band energies (9 atoms, 3×3×3 k-mesh, bands at 3 k-points): 91 s on 16 vCPUs (Intel Xeon).", "HSE06+SOC single point with band energies (9 atoms, 3×3×3 k-mesh, bands at 3 k-points): 2.4 min on 32 vCPUs (Intel Xeon).", "Together these used 2.0 vCPU-hours."]}}